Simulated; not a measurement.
{"formula": "SrPtOsO6", "space_group": "P312", "property": "relaxed structure and formation energy", "method": {"name": "r²SCAN", "program": "our DFT code", "known_error": "On oxides and halides in our tests, it missed measured formation enthalpies by 0.07 eV per atom and volumes by 1% on average. Its competing phases and elements may have used any of our builds. Put on one zero, their energies agreed within 0.13 meV per atom in nine of ten, but about one magnetic run in fifty ended in another state."}, "notes": ["A learned potential took the relaxation's first steps, and DFT finished it. No distortion of lower symmetry was looked for, except any that an order of spins or orbitals brings, so the crystal may be unstable against one.", "The values with spin–orbit coupling rest on a further run, with no atom moved and the spins started along c. All the others leave it out. In our tests on six compounds, our DFT code and VASP differed by 0.01 eV per atom on average in the coupling's effect on the formation energy.", "The hull is built from a list of measured and predicted phases of these elements, in the same method. Most of those were relaxed by a learned potential and then loosely by DFT, which in a few left the potential's cell as it was.", "In our tests the cohesive energies of 22 transition metals missed by 0.4 eV per atom on average, and a compound carries its elements' errors in proportion.", "The formation energy is relative to fcc Sr (ferromagnetic in r²SCAN, unlike the real metal; the moments lower that metal by about 8 meV per Sr atom), fcc Pt, hcp Os and O₂ molecules.", "Our list of phases has no other structure of this formula, so none was compared.", "Its two gaps alone don't show whether spin–orbit coupling has inverted the bands.", "The magnetic orders were compared without spin–orbit coupling, which is strong on Os, and can change which is lowest.", "r²SCAN can choose the wrong magnetic order, or give one to a crystal that really has none."], "caution": "Some of these results are doubtful; see the notes after them.", "structure": {"cell": {"a": 5.267, "c": 5.267}, "sites": [["Sr", "1a", 0, 0, 0], ["Pt", "1d", "1/3", "2/3", 0.5], ["Os", "1f", "2/3", "1/3", 0.5], ["O", "6l", 0.3809, 0.0105, 0.2992]], "relaxed_in": "r²SCAN", "before_relaxation": {"source": "a calculated one from the Alexandria database", "space_group": "P312", "cell": {"a": 5.342, "c": 5.304}, "sites": [["Sr", "1a", 0, 0, 0], ["Pt", "1d", "1/3", "2/3", 0.5], ["Os", "1f", "2/3", "1/3", 0.5], ["O", "6l", 0.3811, 0.0107, 0.2982]]}}, "values": {"formation_energy_eV_per_atom": -1.456, "energy_above_hull_meV_per_atom": 25, "cohesive_energy_eV_per_atom": 5.08, "band_gap_eV": 0.13, "gap_is_direct": false, "least_direct_gap_eV": 0.34, "density_g_per_cm3": 7.47, "volume_Å3_per_atom": 14.06, "magnetic_order": "ferromagnetic", "kind_of_order_is_decided_in_this_method": false, "net_moment_μB_per_formula_unit": 2.0, "formation_energy_with_spin_orbit_eV_per_atom": -1.474, "band_gap_with_spin_orbit_eV": 0.08, "dimensions_of_bonding": 3, "is_polar": false, "nearest_neighbours_Å": {"Os–O": 1.93, "Pt–O": 2.0, "Sr–O": 2.53}, "neighbours": {"Sr": "6 O at 2.53 Å [SrO₆ octahedron, angles 85 to 96°]", "Pt": "6 O at 2.00 Å [PtO₆ octahedron, angles 77 to 95°]", "Os": "6 O at 1.93 Å [OsO₆ octahedron, angles 80 to 95°]", "O": "1 Os at 1.93 Å, 1 Pt at 2.00 Å (Os–O–Pt 101°) and 1 Sr at 2.53 Å"}, "shortest_distances_of_other_pairs_Å": {"Pt–Os": 3.04}, "lowest_mixture_of_other_formulas": [{"formula": "SrPt2O4", "space_group": "P-1", "share_of_atoms": 0.389, "formation_energy_eV_per_atom": -1.447, "structure_is_by_analogy": true}, {"formula": "OsO4", "space_group": "C2/c", "share_of_atoms": 0.322, "formation_energy_eV_per_atom": -1.023, "structure_is_from": "the Materials Project"}, {"formula": "Sr3Os2O9", "space_group": "R-3m", "share_of_atoms": 0.205, "formation_energy_eV_per_atom": -2.127, "structure_is_from": "our own calculations"}, {"formula": "Sr4Os6O19", "space_group": "I23", "share_of_atoms": 0.085, "formation_energy_eV_per_atom": -1.815, "structure_is_from": "Alexandria"}], "energy_above_that_mixture_meV_per_atom": 25}, "notes_on_the_results": {"notes": ["Through its 6 O, Sr shares corners with 6 Pt and 6 Os. Through its 6 O, Pt shares edges with 3 Os, and corners with 6 Sr. Through its 6 O, Os shares edges with 3 Pt, and corners with 6 Sr.", "The magnetic order is undecided, since the lowest states are too close to rank with confidence.", "A distortion to a lower symmetry strains the crystal by up to 0.9% and shifts atoms by up to 0.05 Å, which is averaged out in the structure that is given. Before that averaging, Os has 6 O (2 at 1.90, 2 at 1.92 and 2 at 1.96 Å).", "The band gap is indirect, from a point near k = (0.23, 0.23, 0.11) to A. Both edges of the gap belong to the majority spin. The least direct gap within one spin lies at Γ. Here k is in the reciprocal axes of the conventional cell.", "Without a U, the gap in r²SCAN of a compound with moments on an open d shell can be several times too narrow."]}, "run_times": {"relaxation_and_ground_state": ["The learned potential PET-MAD, first guess at the structure, which DFT may not use (9 atoms): 9 s on 4 vCPUs (AMD EPYC).", "Our DFT code, r²SCAN single point, 18 runs: from 12 s (9 atoms, 150 k-points, light settings) to 37 s (9 atoms, 160 k-points, spin-polarised, light settings) on 4 vCPUs (Intel Xeon), summing to 7.4 min.", "Our DFT code, r²SCAN single point, 17 runs (spin-polarised): from 5 s (18 atoms, 80 k-points, light settings) to 2.2 min (36 atoms, 360 k-points) on 16 vCPUs, summing to 9.1 min.", "Our DFT code, r²SCAN relaxation, 5 runs (spin-polarised): from 7 s (9 atoms, 7×7×7 k-mesh, 6 steps) to 8.6 min (36 atoms, 72 k-points, 13 steps) on 16 vCPUs, summing to 11 min.", "Our DFT code, r²SCAN single point with band energies, 3 runs (9 atoms, 300 k-points, spin-polarised): from 8 s (bands at 15 k-points) to 19 s (bands at 66 k-points) on 16 vCPUs, summing to 40 s.", "Our DFT code, r²SCAN single point with band energies (9 atoms, 90 k-points, bands at 18 k-points, spin-polarised): 35 s on 4 vCPUs (Intel Xeon).", "Our DFT code, r²SCAN+SOC single point with band energies, 2 runs (9 atoms, 90 k-points): 8 s (bands at 18 k-points) and 12 s (with a search for the band edges over many further k-points) on 16 vCPUs (AMD EPYC).", "Together these used 6.2 vCPU-hours."]}}